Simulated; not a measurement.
{"material": "amorphous SiO₂/largely crystalline HfO₂ with an oxide layer of 50% Dy and 50% Nd", "family": "dipole layers between amorphous silica and largely crystalline hafnia", "design": {"dopant": "Dy", "codopant": "Nd", "share": 50}, "added_cations_1e14_per_cm2": {"Dy": 3.63, "Nd": 3.63}, "method": "Learned potentials made this structure. NEP89 quenched the two films, and PET-MAD relaxed them, and then, with every mass set to 25 u, melted the middle of the stack at 5000 K, held it at 3200 K for 4.5 ps, cooled it to 1400 K in 9 ps and then to 100 K, and relaxed it. r²SCAN in our DFT code at 500 eV (PAW, Γ point, dipole correction) then relaxed it for up to 12 steps, towards 0.12 eV/Å. Atoms tagged 0 stayed where the potentials put them, and those tagged 2 moved as one body. The undoped stacks' and crystalline oxides' values were calculated beforehand in our DFT code, with the same PAW files. A threshold shift is the vacuum step of a blank, which is the same stack with a layer of HfO₂, less this stack's. The learned potential is poor for open 4f shells, so it melted Y in place of Dy, and only the DFT relaxation tells the two apart. There Dy is trivalent, with its 4f electrons held in the core, so their levels are left out of the gap. The learned potential is poor for open 4f shells, so it melted La in place of Nd, and only the DFT relaxation tells the two apart. There Nd is trivalent, with its 4f electrons held in the core, so their levels are left out of the gap.", "check_against_measurements": "This method missed its check: for six elements, differences between mean shifts were 0.32 V off, where 0.25 was allowed and predicting no change gives 0.44. That supports a large change's direction, and not its size. The other quantities are unchecked. Measured with Dy alone, in other stacks: about −0.25 V from a 1 nm cap, of which an unknown share reached the interface (Van Elshocht et al., Journal of Vacuum Science and Technology B 27, 209, 2009). No measured shift was compared for Nd.", "limits": "There is no silicon channel, gate metal or fixed charge, and the layer was put at the interface by hand. The potentials have no explicit long-range electrostatics. PET-MAD's energies favour large dipoles more than r²SCAN's do, so it probably exaggerates differences between layers. The slab's free faces can set its gap. The melt's height is fixed by an assumed volume for each oxide, which the added thickness mostly repeats.", "note": "This is one small glass. Its step scatters from glass to glass by 0.6 to 1.2 V, depending on the layer, so only the mean of many is a prediction. A state's shares are as our DFT code divides it among the atoms, and another division would give other shares.", "caution": "Some of these results are doubtful; see the notes after them.", "zero_of_the_shifts": "The blank only adds HfO₂ to HfO₂, which should shift nothing, yet its vacuum step lies 0.26 ± 0.05 V from that of the stack with no layer, for an unknown cause. So the zero of these shifts is unsure by about that much, and those from the blank were mostly more negative than the measured ones.", "threshold_shift_of_all_cells_V": {"mean": -0.592, "standard_error": 0.069, "cells": 128, "mean_from_the_stack_with_no_layer": -0.327}, "r2SCAN": {"vacuum_step_hafnia_less_silica_eV": -0.234, "slab_gap_eV": 3.986, "highest_filled_state_shares": {"Si": 0.0, "O": 0.95, "Hf": 0.05, "Nd": 0.0, "Dy": 0.0}, "lowest_empty_state_shares": {"Si": 0.11, "O": 0.66, "Hf": 0.02, "Nd": 0.11, "Dy": 0.1}, "threshold_shift_V": -1.366, "largest_force_left_eV_per_angstrom": 0.082, "dopants": {"Dy": {"effective_coordination_number": 4.41, "oxygen_bond_angstrom": 2.225, "share_of_its_oxygens_on_Si": 0.68, "share_of_its_oxygens_on_Hf": 0.32}, "Nd": {"effective_coordination_number": 5.55, "oxygen_bond_angstrom": 2.399, "share_of_its_oxygens_on_Si": 0.27, "share_of_its_oxygens_on_Hf": 0.73}}, "Si_O_Si_bridges": 41, "oxygens_on_one_Si": 14, "O_O_bonds": 0}, "structure_from_the_learned_potentials": {"cell_angstrom": [10.5, 10.5, 29.0], "elements": "Si Si Si Si O Si O O O O O O O O Si O Si O O O O Si Si O Si O Si Si O Si O Si O O Si O O Si Si O Si O O O Si O Si O O O O O O O O Si O O O Si O O O O O O Si O O O Si O O O O Hf Hf Hf O O Hf O Hf O Hf O O Hf O O Hf Hf O O Hf Hf O O Hf Hf O O O O Hf O O Hf O Hf O O Hf O O O O O O O Hf O O O O Hf Hf O O O O O Hf Hf O O O O O O O O Hf Hf O Nd Dy O O O Nd O O O Nd O Dy O O Nd O O Dy Dy", "tags": "10110101010010101001100110010000001010010001110011011111001011010101111012222222211112211112212111111122111221212121221211121121221112221212222211111111111111111111", "positions_angstrom": [[6.774, 10.126, 14.284], [0.029, 0.477, 6.078], [3.727, 4.582, 11.936], [1.408, 1.041, 9.741], [0.359, 4.674, 5.439], [9.548, 2.842, 10.977], [9.82, 3.483, 7.461], [9.52, 8.946, 12.053], [0.684, 6.24, 7.649], [7.298, 7.831, 11.151], [0.181, 1.954, 5.427], [3.672, 9.9, 7.731], [9.796, 7.626, 9.838], [10.15, 7.222, 5.45], [4.948, 3.75, 9.365], [7.643, 7.976, 5.528], [10.238, 6.309, 8.964], [6.54, 6.491, 7.326], [8.519, 3.264, 5.158], [5.309, 10.382, 9.818], [0.483, 7.704, 19.331], [5.299, 6.483, 8.338], [2.772, 0.63, 7.129], [4.579, 5.9, 12.119], [8.68, 8.452, 10.744], [7.267, 3.893, 7.381], [9.726, 9.904, 8.599], [0.076, 7.002, 15.467], [4.418, 3.445, 7.83], [9.18, 8.419, 5.955], [9.658, 9.838, 5.279], [4.358, 3.107, 6.259], [4.987, 6.878, 5.247], [2.139, 1.494, 8.357], [0.679, 5.318, 11.551], [1.559, 10.446, 6.287], [6.706, 0.018, 12.734], [0.732, 6.16, 6.019], [6.57, 6.749, 5.738], [5.205, 7.951, 8.968], [3.713, 6.039, 5.91], [9.44, 8.628, 7.574], [3.912, 6.239, 7.514], [5.961, 2.691, 9.968], [4.381, 9.333, 9.092], [1.612, 9.032, 12.297], [8.556, 4.02, 8.336], [9.779, 0.637, 7.523], [6.848, 8.489, 14.386], [0.288, 6.678, 12.255], [2.232, 6.563, 5.517], [0.489, 2.194, 10.472], [5.562, 5.279, 9.362], [2.751, 9.214, 16.124], [8.622, 3.162, 9.696], [0.288, 8.219, 12.731], [7.074, 5.351, 5.088], [8.817, 5.601, 8.658], [8.686, 1.982, 11.973], [9.993, 3.36, 5.85], [0.689, 5.449, 9.964], [2.383, 0.704, 11.043], [3.708, 4.437, 5.562], [0.585, 10.161, 9.458], [3.584, 1.677, 6.17], [10.04, 4.16, 11.862], [7.146, 3.866, 5.756], [3.71, 3.894, 10.446], [3.091, 8.889, 10.038], [8.529, 9.862, 9.755], [2.828, 9.635, 11.425], [5.812, 2.971, 5.526], [0.764, 2.458, 19.071], [0.75, 6.589, 23.86], [7.753, 6.588, 23.852], [4.253, 10.47, 22.382], [6.002, 2.634, 23.482], [7.752, 10.472, 22.384], [6.002, 4.105, 22.09], [9.504, 6.633, 21.897], [9.501, 2.634, 23.489], [7.731, 2.467, 18.917], [6.139, 6.54, 19.769], [4.182, 5.222, 16.341], [4.46, 9.371, 18.399], [6.003, 6.632, 21.897], [9.503, 4.105, 22.098], [4.07, 4.316, 18.254], [7.772, 7.258, 18.666], [6.409, 2.761, 16.572], [7.741, 1.222, 17.016], [7.753, 5.22, 22.379], [7.748, 3.782, 23.91], [2.982, 7.846, 18.331], [0.753, 5.222, 22.385], [7.689, 4.233, 17.555], [4.326, 2.672, 19.504], [8.985, 2.858, 16.512], [3.548, 7.128, 16.234], [2.494, 1.47, 19.682], [2.282, 5.149, 18.372], [0.671, 5.381, 20.351], [2.499, 1.385, 21.9], [2.501, 9.358, 22.098], [9.586, 1.319, 19.723], [0.734, 0.197, 20.243], [9.363, 0.366, 17.972], [0.75, 10.472, 22.385], [6.004, 1.382, 21.899], [9.454, 6.357, 19.626], [2.498, 6.636, 21.901], [5.993, 5.04, 18.358], [4.252, 5.22, 22.381], [7.772, 0.35, 20.333], [4.254, 6.587, 23.855], [2.802, 1.07, 14.217], [9.501, 9.356, 22.093], [4.253, 3.779, 23.908], [4.359, 0.208, 20.239], [6.003, 9.354, 22.093], [6.054, 1.403, 19.797], [9.49, 5.001, 18.15], [7.776, 5.377, 20.359], [0.752, 1.339, 23.86], [10.065, 5.589, 14.911], [3.626, 9.78, 14.498], [2.502, 2.634, 23.485], [0.561, 3.025, 14.495], [7.751, 9.03, 23.91], [0.749, 9.032, 23.911], [3.083, 2.895, 17.103], [4.178, 5.603, 20.129], [2.229, 6.57, 19.763], [2.501, 7.884, 23.486], [4.253, 9.029, 23.909], [0.752, 3.782, 23.912], [5.268, 8.081, 16.983], [7.752, 1.339, 23.859], [6.062, 0.331, 18.048], [4.251, 1.337, 23.854], [2.502, 4.106, 22.096], [9.502, 1.385, 21.903], [6.002, 7.882, 23.482], [9.501, 7.883, 23.483], [2.72, 0.133, 18.309], [4.472, 2.713, 15.318], [6.859, 0.96, 10.806], [5.335, 0.172, 14.977], [1.511, 6.754, 16.178], [2.049, 4.738, 12.148], [0.828, 3.815, 17.016], [0.288, 8.184, 14.318], [7.888, 0.315, 15.247], [9.595, 7.793, 16.493], [8.949, 3.728, 14.308], [7.519, 5.348, 15.931], [1.835, 2.414, 12.94], [3.876, 3.423, 13.08], [4.089, 7.73, 14.39], [0.862, 9.241, 17.688], [5.274, 8.284, 19.75], [4.09, 9.514, 12.405], [7.384, 7.444, 16.429], [5.584, 7.753, 12.568]]}, "structure_after_r2SCAN": {"cell_angstrom": [10.5, 10.5, 29.0], "elements": "Si Si Si Si O Si O O O O O O O O Si O Si O O O O Si Si O Si O Si Si O Si O Si O O Si O O Si Si O Si O O O Si O Si O O O O O O O O Si O O O Si O O O O O O Si O O O Si O O O O Hf Hf Hf O O Hf O Hf O Hf O O Hf O O Hf Hf O O Hf Hf O O Hf Hf O O O O Hf O O Hf O Hf O O Hf O O O O O O O Hf O O O O Hf Hf O O O O O Hf Hf O O O O O O O O Hf Hf O Nd Dy O O O Nd O O O Nd O Dy O O Nd O O Dy Dy", "tags": "10110101010010101001100110010000001010010001110011011111001011010101111012222222211112211112212111111122111221212121221211121121221112221212222211111111111111111111", "positions_angstrom": [[6.671, 9.811, 14.18], [0.029, 0.477, 6.078], [3.739, 4.316, 11.931], [1.414, 1.052, 9.749], [0.359, 4.674, 5.439], [9.548, 2.878, 11.006], [9.82, 3.483, 7.461], [9.544, 8.827, 12.042], [0.684, 6.24, 7.649], [7.314, 7.731, 11.061], [0.181, 1.954, 5.427], [3.672, 9.9, 7.731], [9.844, 7.594, 9.819], [10.15, 7.222, 5.45], [4.978, 3.712, 9.355], [7.643, 7.976, 5.528], [10.263, 6.261, 8.976], [6.54, 6.491, 7.326], [8.519, 3.264, 5.158], [5.27, 10.371, 9.829], [0.524, 7.304, 19.187], [5.299, 6.483, 8.338], [2.772, 0.63, 7.129], [4.681, 5.562, 12.129], [8.697, 8.38, 10.722], [7.267, 3.893, 7.381], [9.726, 9.904, 8.599], [0.07, 6.795, 15.227], [4.418, 3.445, 7.83], [9.18, 8.419, 5.955], [9.658, 9.838, 5.279], [4.358, 3.107, 6.259], [4.987, 6.878, 5.247], [2.139, 1.494, 8.357], [0.765, 5.268, 11.537], [1.559, 10.446, 6.287], [6.708, -0.058, 12.705], [0.732, 6.16, 6.019], [6.57, 6.749, 5.738], [5.192, 7.944, 8.98], [3.713, 6.039, 5.91], [9.44, 8.628, 7.574], [3.912, 6.239, 7.514], [6.038, 2.677, 9.922], [4.355, 9.318, 9.093], [1.624, 9.194, 12.338], [8.556, 4.02, 8.336], [9.779, 0.637, 7.523], [6.747, 8.17, 14.149], [0.684, 6.741, 12.098], [2.232, 6.563, 5.517], [0.482, 2.161, 10.538], [5.535, 5.268, 9.359], [2.615, 8.78, 15.972], [8.66, 3.157, 9.692], [0.38, 8.202, 12.691], [7.074, 5.351, 5.088], [8.817, 5.601, 8.658], [8.665, 2.07, 12.04], [9.993, 3.36, 5.85], [0.7, 5.345, 9.935], [2.455, 0.706, 10.986], [3.708, 4.437, 5.562], [0.581, 10.178, 9.456], [3.584, 1.677, 6.17], [10.029, 4.212, 11.864], [7.146, 3.866, 5.756], [3.716, 3.734, 10.401], [3.034, 8.859, 9.988], [8.544, 9.827, 9.764], [2.857, 9.633, 11.377], [5.812, 2.971, 5.526], [0.817, 2.034, 18.885], [0.803, 6.142, 23.634], [7.806, 6.142, 23.627], [4.306, 10.023, 22.156], [6.055, 2.188, 23.257], [7.805, 10.025, 22.158], [6.055, 3.658, 21.864], [9.558, 6.187, 21.671], [9.554, 2.187, 23.263], [7.772, 2.071, 18.734], [6.172, 6.118, 19.553], [4.165, 4.79, 16.109], [4.506, 8.936, 18.159], [6.057, 6.186, 21.671], [9.556, 3.658, 21.872], [4.098, 3.92, 18.056], [7.796, 6.824, 18.428], [6.412, 2.371, 16.405], [7.785, 0.846, 16.846], [7.806, 4.773, 22.154], [7.801, 3.335, 23.684], [2.982, 7.424, 18.084], [0.806, 4.775, 22.159], [7.732, 3.848, 17.427], [4.383, 2.263, 19.313], [8.988, 2.509, 16.309], [3.485, 6.699, 16.007], [2.594, 1.066, 19.456], [2.317, 4.779, 18.131], [0.719, 4.953, 20.118], [2.552, 0.939, 21.674], [2.554, 8.911, 21.873], [9.647, 0.904, 19.533], [0.776, -0.261, 19.988], [9.445, -0.004, 17.758], [0.803, 10.025, 22.159], [6.057, 0.935, 21.674], [9.509, 5.951, 19.421], [2.552, 6.189, 21.676], [6.002, 4.651, 18.128], [4.305, 4.774, 22.155], [7.828, -0.081, 20.104], [4.307, 6.14, 23.629], [2.738, 0.837, 14.198], [9.554, 8.91, 21.868], [4.306, 3.333, 23.682], [4.4, -0.216, 20.017], [6.056, 8.907, 21.867], [6.099, 0.966, 19.591], [9.569, 4.614, 17.924], [7.829, 4.934, 20.109], [0.805, 0.893, 23.634], [9.759, 5.74, 14.343], [3.448, 9.462, 14.384], [2.555, 2.187, 23.259], [0.604, 3.01, 14.512], [7.804, 8.584, 23.684], [0.802, 8.585, 23.685], [3.083, 2.457, 16.99], [4.213, 5.168, 19.907], [2.263, 6.165, 19.551], [2.554, 7.438, 23.261], [4.306, 8.582, 23.683], [0.806, 3.335, 23.687], [5.268, 7.649, 16.725], [7.806, 0.892, 23.633], [6.115, -0.101, 17.849], [4.304, 0.891, 23.628], [2.555, 3.66, 21.87], [9.555, 0.938, 21.677], [6.056, 7.436, 23.257], [9.554, 7.436, 23.257], [2.793, -0.274, 18.09], [4.452, 2.307, 15.214], [6.863, 0.898, 10.813], [5.215, -0.205, 14.868], [1.466, 6.188, 15.791], [2.072, 4.532, 12.118], [0.86, 3.382, 16.916], [0.394, 8.13, 14.275], [7.834, -0.188, 15.18], [9.687, 7.494, 16.401], [8.948, 3.673, 14.24], [7.581, 4.963, 15.774], [1.779, 2.238, 12.967], [3.859, 3.115, 13.029], [3.972, 7.444, 14.18], [0.862, 8.914, 17.644], [5.264, 7.836, 19.528], [4.127, 9.36, 12.303], [7.45, 7.09, 16.206], [5.513, 7.516, 12.421]]}, "notes_on_the_results": {"known_limit": "Where our DFT code holds a lanthanide's 4f shell in the core, it uses pslibrary's PAW files with an added f projector. That projector was set by agreement with VASP, so a repeat in VASP isn't wholly independent. "}, "run_times": ["melt and quench of 2 cells with the learned potential PET-MAD, 64 runs (164 atoms): 3,372 to 6,911 s each on 4 vCPUs (AMD EPYC).", "r²SCAN relaxation in our DFT code, 128 runs (164 atoms): 130 to 1,704 s each on 16 vCPUs (AMD EPYC, Intel Xeon).", "HSE06 single point in our DFT code, 4 runs (164 atoms): 450 to 790 s each on 16 vCPUs (AMD EPYC)."]}